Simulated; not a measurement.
{"formula": "CrFeB", "space_group": "P-62m", "property": "altermagnetism and spin splitting", "method": {"name": "r²SCAN", "program": "dft", "known_error": "Its classing of a given order agreed with a second analysis for all 137 antiferromagnets in our tests, so it is as sure as the calculated order and structure."}, "notes": ["The remaining notes are on the crystal's structure and ground state.", "r²SCAN puts the magnetic metals Cr, Fe and Co too low in energy beside many of their compounds, so one that has been made can seem unstable, most of all where that element is among its competing phases.", "A non-collinear magnetic order, of which none was calculated, may be lower.", "r²SCAN can give a metal moments that are too large, or that the real one lacks, and can choose the wrong order."], "caution": "The crystal's structure or ground state is in some doubt; see the notes after the results.", "structure": {"cell": {"a": 5.729, "c": 2.884}, "sites": [["Cr", "3f", 0.4053, 0, 0], ["Fe", "3g", 0.7452, 0, 0.5], ["B", "1a", 0, 0, 0], ["B", "2d", "1/3", "2/3", 0.5]], "relaxed_in": "r²SCAN", "starting_structure": "a calculated one from the Open Quantum Materials Database"}, "values": {"is_altermagnet": false, "largest_spin_moment_within_a_sphere_μB": 1.68}, "ground_state": {"method": "r²SCAN", "program": "dft", "energy_above_hull_meV_per_atom": 135, "magnetic_order": "antiferromagnetic"}, "notes_on_the_results": {"notes": ["In the calculated order, spins are opposed in 2/3 of the Cr–Fe pairs at 2.42 Å and in none at 2.49 Å. The real crystal's pattern can be another.", "It isn't an altermagnet, since a translation takes one spin's atoms to the other's, which makes the two spins' bands the same at every k-point. None of the orders that were searched is one.", "The remaining notes are on the crystal's structure and ground state.", "Another structure of this formula, one from OQMD in space group Ima2, lies 21 meV per atom below the crystal.", "In its magnetic order, a distortion shifts atoms by up to 0.02 Å, which is averaged out in the structure that is given."]}}